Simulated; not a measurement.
{"formula": "Y6PdAu5", "space_group": "Cmmm", "property": "optical response and colour of a metal", "method": {"name": "r²SCAN", "program": "dft", "known_error": "In our tests on 21 metals, its reflectance near 633 nm missed the measured one by 4 percentage points in the median, but by 19 to 28 in copper, TiN and AuAl₂, and in an earlier test by 38 in VN."}, "notes": ["The spectrum is that of independent particles, without local fields or spin–orbit coupling. The free electrons' damping isn't calculated, but taken as 0.1 eV. The transitions between bands are smeared by 0.1 eV, and their lifetimes, which would smooth peaks and dips, are left out.", "A reflectance is a flat surface's at normal incidence, and the colour is that of its mirror reflection in daylight. They and ε are means over polarisations. The film is free-standing and has that mean ε, and the sunlight is AM1.5G. The sphere is far smaller than the wavelength, and a value for a range is a mean over photon energy. The dip is the lowest clear local minimum from 390 to 750 nm, and its place is only rough.", "r²SCAN puts the filled d bands of Au too high, so any transitions from them begin too low, in a true metal by some tenths of an eV.", "The lowest plasmon is taken as the first energy at which ε₁ rises through zero with an ε₂ under 2, or under 5 if that zero is sharp. The strongest peak of energy loss can lie far higher. Over 8 eV ε₁ often grazes zero, so the plasmon can be many eV wide, and another zero could have counted. Its energy hasn't been tested against measurement."], "values": {"unscreened_plasma_energy_of_free_electrons_eV": 5.11, "least_unscreened_plasma_energy_over_polarisations_eV": 4.92, "polarisation_of_plasmon_and_onset": "none, as they are those of the mean ε", "lowest_plasmon_eV": 11.91, "interband_onset_eV": null, "reflectance_percent": {"450 nm": 27, "550 nm": 35, "633 nm": 52, "650 nm": 57}, "permittivity_at_633_nm": {"ε1": -3.5, "ε2": 4.8}, "dip_in_reflectance": {"wavelength_nm": 460, "reflectance_percent": 27}, "interband_ε2": {"0.5 eV": 56, "0.75 eV": 39, "1 eV": 24, "1.25 eV": 10, "1.5 eV": 5.1, "2 eV": 4.7, "3 eV": 6.0, "5 eV": 8.3}, "plasmonic_quality_−ε1/ε2_at_633_nm": 0.72, "colour_CIELAB": {"L*": 68, "a*": 10, "b*": 15, "C*": 17}, "sunlight_absorbed_by_an_opaque_piece_percent": 37, "daylight_through_a_10_nm_film_percent": 59, "width_of_hyperbolic_range_eV": 0.0, "absorption_of_a_small_sphere_in_water_um2_per_um3": {"400 to 700 nm": 32, "700 to 1350 nm": 5.7}, "mean_interband_ε2_from_800_to_2500_nm": 25}, "structure": {"cell": {"a": 5.05, "b": 15.129, "c": 7.158}, "sites": [["Y", "4k", 0, 0, 0.2482], ["Y", "8n", 0, 0.3345, 0.2484], ["Pd", "2b", 0.5, 0, 0], ["Au", "2c", 0.5, 0, 0.5], ["Au", "4i", 0, 0.1642, 0], ["Au", "4j", 0, 0.1684, 0.5]], "relaxed_in": "r²SCAN", "starting_structure": "a calculated one from the Alexandria database"}, "ground_state": {"method": "r²SCAN", "program": "dft", "energy_above_hull_meV_per_atom": 43, "magnetic_order": "none"}, "notes_on_the_results": {"notes": ["The free electrons' plasma energy is 5.11 eV (5.1 along a, 4.9 along b and 5.3 along c). The mean ε₁ first rises through zero at 2.37 eV, but with an ε₂ of 5.4 that is too damped to count as a plasmon. The lowest zero that is sharp, or has little loss, is the plasmon at 11.91 eV.", "Up to 8 eV, the mean ε₂ of the transitions between bands has a local peak of 8.9 at 4.0 eV. It is already over 1 at 0.3 eV, the lowest energy that is looked at, so no onset is given. A clear window, in which it stays under 1 just above the plasmon, is looked for only where the plasmon lies under 5 eV.", "At 633 nm, depending on the polarisation, it reflects 52% along a, 52% along b and 50% along c, a contrast of 3 points by the unrounded values.", "Between 0.5 and 5 eV, a small sphere of it in water absorbs with its most prominent peak at 1.94 eV, where its cross-section for each volume is 44 μm² per μm³ and ε is −3.9 + 4.6i for the polarisation that absorbs most. By 5 eV that cross-section has risen further, to 53. The sphere's plasmon needs ε₁ near −3.5 and a small ε₂.", "From 5.02 eV to 5.24 eV, ε₁ is negative for one polarisation and positive for another, and that is the widest of several such stretches. But to count as hyperbolic it has to be larger in size than ε₂ in both, and no such range is 0.05 eV wide. Within that stretch it comes nearest at 5.07 eV, where ε is −0.03 + 8.0i along a, −0.20 + 7.8i along b and 0.18 + 8.0i along c."]}, "run_times": {"this_property": ["r²SCAN single point with independent-particle optics (12 atoms, 216 k-points, 108-point k-mesh for the optics, 203 bands, k·p interpolation between the k-points): 2.3 min on 4 vCPUs (AMD EPYC)."]}}